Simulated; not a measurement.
{"formula": "Ca2Sn3Bi3", "space_group": "P-62m", "property": "relaxed structure and formation energy", "method": {"name": "r²SCAN+rVV10", "program": "dft"}, "notes": ["A learned potential took the relaxation's first steps, and DFT finished it. No distortion of lower symmetry was looked for, except any that an order of spins or orbitals brings, so the crystal may be unstable against one.", "The hull is built from a list of measured and predicted phases of these elements, in the same method. Most of those were relaxed by a learned potential and then loosely by DFT, which in a few left the potential's cell as it was.", "Without spin–orbit coupling, which lowers free atoms of Tl, Pb, Bi and Po, the cohesive energy is too high.", "The states at the Fermi level are averaged over about 0.1 eV.", "The formation energy is relative to fcc Ca, grey Sn and rhombohedral Bi.", "Our list of phases has no other structure of this formula, so none was compared."], "values": {"formation_energy_eV_per_atom": -0.372, "energy_above_hull_meV_per_atom": 103, "cohesive_energy_eV_per_atom": 3.18, "band_gap_eV": 0.0, "states_at_fermi_level_per_eV_per_atom": 0.34, "unenhanced_sommerfeld_coefficient_mJ_per_K2_per_mol_of_atoms": 0.81, "density_g_per_cm3": 7.38, "volume_Å3_per_atom": 29.92, "magnetic_order": "none", "formation_energy_with_spin_orbit_eV_per_atom": -0.371, "band_gap_with_spin_orbit_eV": 0.0, "states_at_fermi_level_with_spin_orbit_per_eV_per_atom": 0.43, "dimensions_of_bonding": 3, "is_polar": false, "nearest_neighbours_Å": {"Sn–Sn": 3.03, "Sn–Bi": 3.25, "Ca–Sn": 3.27}, "neighbours": {"Ca": "3 Sn at 3.27 Å and 6 Bi at 3.38 Å", "Sn": "2 Sn at 3.03 Å, 4 Bi at 3.25 Å and 2 Ca at 3.27 Å", "Bi": "4 Sn at 3.25 Å and 4 Ca at 3.38 Å"}, "lowest_mixture_of_other_formulas": [{"formula": "CaBi2", "space_group": "Cmcm", "share_of_atoms": 0.406, "formation_energy_eV_per_atom": -0.641, "structure_is_from": "the Materials Project"}, {"formula": "Sn", "share_of_atoms": 0.375}, {"formula": "Ca11Bi10", "space_group": "I4/mmm", "share_of_atoms": 0.219, "formation_energy_eV_per_atom": -0.98, "structure_is_from": "the Materials Project"}], "energy_above_that_mixture_meV_per_atom": 103}, "structure": {"cell": {"a": 8.093, "c": 4.22}, "sites": [["Ca", "2c", "1/3", "2/3", 0], ["Sn", "3f", 0.2165, 0, 0], ["Bi", "3g", 0.6506, 0, 0.5]], "relaxed_in": "r²SCAN+rVV10", "before_relaxation": {"source": "a calculated one from the Alexandria database", "space_group": "P-62m", "cell": {"a": 8.184, "c": 4.266}, "sites": [["Ca", "2c", "1/3", "2/3", 0], ["Sn", "3f", 0.2175, 0, 0], ["Bi", "3g", 0.648, 0, 0.5]]}}, "notes_on_the_results": {"notes": ["The values with spin–orbit coupling rest on a further run, with no atom moved. All the others leave it out. The coupling's change in the states at the Fermi level is only rough, above all near a band's edge, since its tetrahedra aren't corrected for the bands' curvature.", "No moments survive from a start with parallel spins."], "on_the_method": {"known_error": "On compounds with a large volume per atom in our tests, it missed measured formation enthalpies by 0.06 eV per atom and volumes by 1.7% on average. Its competing phases and elements may have used any of our builds. Put on one zero, their energies agreed within 0.13 meV per atom in nine of ten, but about one magnetic run in fifty ended in another state."}}, "run_times": {"relaxation_and_ground_state": ["The learned potential PET-MAD, first guess at the structure, which DFT may not use (8 atoms): 15 s on 4 vCPUs (AMD EPYC).", "r²SCAN+rVV10 single point, 4 runs (8 atoms): from 10 s (54 k-points, spin-polarised) to 26 s (432 k-points) on 4 vCPUs, summing to 71 s.", "r²SCAN+rVV10 relaxation (8 atoms, 225 k-points, 6 steps): 13 s on 16 vCPUs (AMD EPYC).", "r²SCAN+rVV10 single point with band energies (8 atoms, 250 k-points, bands at 98 k-points): 14 s on 16 vCPUs (AMD EPYC).", "r²SCAN+rVV10 single point with density of states (8 atoms, 112 k-points, 896-point k-mesh for the density of states): 27 s on 4 vCPUs (Intel Xeon).", "r²SCAN+rVV10+SOC single point with density of states (8 atoms, 112 k-points, 896-point k-mesh for the density of states): 34 s on 16 vCPUs (AMD EPYC).", "Together these used 24 vCPU-minutes."]}}